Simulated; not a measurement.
{"defect": "N in place of As", "passivant": "H", "place": "3.8 Å into the In₀.₅Ga₀.₅As from interface 1, the upper As-terminated (001) face of In₀.₅Ga₀.₅As under Al₂O₃", "stack": "Al₂O₃ on As-terminated In₀.₅Ga₀.₅As(001)", "series": ["H beside an impurity on one As site of In₀.₅Ga₀.₅As (at As85) in a stack of Al₂O₃ on As-terminated In₀.₅Ga₀.₅As(001), by the impurity"], "model": "The clean cell has 247 atoms and is 11.8 × 11.7 Å in the plane. It repeats 20 Å of In₀.₅Ga₀.₅As and 12 Å of amorphous Al₂O₃, with no vacuum. The cell is a periodic stack of 20 Å of In₀.₅Ga₀.₅As(001), at its own r²SCAN lattice in the plane, and 12 Å of amorphous Al₂O₃, of about 3.2 g/cm³. The alloy is ordered, with In and Ga in alternate planes that are normal to the interface. The channel's two faces have 13 As–Al and 4 As–H bonds, and 4 As–As between their own atoms. The film has just enough oxygen to close every shell. The learned potentials NEP89 and PET-MAD melted the film and cooled it over about 110 ps, with restraints that kept the faces' chosen bonds, the layers and a small dipole, and kept it from crystallising. It was chosen from several such quenches for a clean gap and a weak field in the channel, in r²SCAN. r²SCAN made and undid 12 defects in it, to let it settle, and relaxed its atoms and its period. A real interface has many local structures, and this is only one model. Its faces' As was allowed to bond to the film's metal but not to O, which sets a large dipole. Seven As atoms there are threefold. In HSE06 the film's bands, and probably its defects' levels with them, lie 1.7 eV lower against the channel than on a cation-terminated (001) face, and the barrier for electrons is 1.1 eV in place of 2.8. Measured barriers are nearer the latter.", "method": "Plane-wave PAW DFT in our DFT code, with waves that fade out about a cutoff of 510 eV and end at 561, the one k-point (¼, ¼, ¼) and 0.01 eV of Gaussian smearing. The meta-GGA r²SCAN and the screened hybrid HSE06 each relaxed all the atoms, at a fixed lattice. The learned potential PET-MAD, which knows no charge, relaxed 46 starts of the bare defect and 84 with the passivant, and proposed their forms. Rough neutral single points, and then the relaxed states' orbitals, suggested which charges could be stable with the Fermi level between about -0.2 and 1.2 eV on HSE06's scale below. No charge past ±4 was tried, nor past ±2 in a cell that differs from the clean one only by an O atom or an added H. r²SCAN relaxed the likeliest forms, and any that were built by rule, with the charge +1, 0, −1 or −2 when bare and +1, 0 or −1 with the passivant. In each charge that the bare defect or the passivated one held, it also relaxed any new form among the lowest two that another learned potential found from those forms and 32 or more distortions. For the bare and the passivated defect that search had two rounds, whose starts and forms are counted together, repeats included. The second had more and other distortions, and handed up to twice as many forms to r²SCAN. HSE06 relaxed the lowest of them, and further starts. Each charge's lowest state was then solved again with a free spin and a search for lower electronic states. A charge counts only if it stays at the defect, and its periodic images are removed by this study's own solution of Komsa and Pasquarello's model for layered dielectrics. The single points are only of the charges that HSE06 holds. So small a cell can't show a shallow level. A layer's band edges are calculated apart, in the same functional on a k-mesh, and lined up by the potential at its inner atoms. They are the bulk material's, and lack a thin layer's confinement, though a monolayer's are those of the lone sheet. A crystal's have r²SCAN's shift from spin–orbit coupling, which nothing else has, and a glass's lie in the tails of its bands. No energy has vibrations or temperature.", "known_errors": "Against 10 measured activation energies of H₂'s reaction with dangling bonds and of the H's loss, with zero-point terms, HSE06 was 0.35 eV off on average (16% of their size). That missed our marks, but beat predicting no change between like cases. The others' mean misses were: HISS 0.36 eV (17%), r²SCAN 0.39 eV (18%). At the Si and Ge of a channel, its barriers counted from H₂ in the gas were on average 0.33 eV too low (21%), and its energies to free an H atom 0.48 eV too high (18%). Some of the measured barriers count from H₂ dissolved in the oxide, which could move that first error by 0.1 eV (6%) either way. Those are all in Si, SiGe, SiC or SiO₂, and no other material's, passivant's or step's energy was checked. r²SCAN's anharmonic X–H stretches were on average 2.6% from 12 measured ones, some of them on free surfaces. That failed our check, as it did no better between like cases than predicting no change. Against 10 measured levels of dangling bonds at Si and SiC under SiO₂, HSE06 was 0.58 eV off on average (28% of the gap). That failed our check, as it did no better between like cases than predicting no change. On Si its +1/0 levels were on average 0.31 eV too low (28%), and its 0/−1 levels 0.13 eV too high (12%). On SiC those of a C adatom over a second-layer C, which may not be the measured centre, were 2.01 eV too high (62%). Against 46 measured levels of main-group defects in bulk crystals, placed in the middle of such stacks' channels, HSE06 gave a value for 43, and was 0.13 eV off on average (7% of the gap). That missed our marks, but beat predicting no change between like cases. Against 24 measured levels of transition metals placed likewise, HSE06 was 0.18 eV off on average (13% of the gap). That passed our check. Against 9 measured levels in insulators, which are less surely assigned, HSE06 gave a value for 7, and was 0.54 eV off on average (8% of the insulator's calculated gap), mostly too low. That missed our marks, but beat predicting no change between like cases. Against 36 measured valence offsets at insulators, HSE06 was 0.73 eV off on average (36% of their size), mostly too low. That missed our marks, but beat predicting no change between like cases. HSE06's isotropic hyperfine couplings were a median of 22% from 9 measured ones. That missed our marks, but beat predicting no change between like cases. This stack's HSE06 barrier for holes from In₀.₅Ga₀.₅As into amorphous Al₂O₃, as a mean over its interfaces, is 1.17 eV (44%) over one laboratory's measurement. This stack's HSE06 barrier for electrons from the valence edge of In₀.₅Ga₀.₅As into amorphous Al₂O₃, as a mean over its interfaces, is 1.76 eV (52%) under the median of 2 laboratories' measurements. A 4×4 k-mesh moved r²SCAN's formation energies of seven defects by up to 0.03 eV (about 1%) in a stack on Si that is 12 Å wide, and a Si vacancy's by 0.18 eV (about 5%) in one of 11 Å. The search for forms had one round unless the method says two, and it can miss a lower one, above all in a glass. After one round, a harder search put some charge over 0.1 eV lower in r²SCAN in 18 of 70 random defects, by 0.55 eV on average (19% of those formation energies) and up to 1.3. After two, a third round did so in 8 of 50 others, by 0.47 eV on average (23% of those formation energies) and up to 1.0. A state with fewer than two unpaired electrons had our DFT code's light search for lower electronic states, and its standard one lowered none of 180 such states. In 139 defects, VASP's r²SCAN levels on the same structures differed by 0.02 eV on average (0.8% of the first layer's HSE06 gap). In 73 cases drawn at random, a wider search from another seed found a passivated form over 0.1 eV lower in r²SCAN for 21, by up to 3.44 eV (74% of its binding energy). In 69 cases, VASP's r²SCAN binding energy on the same structures differed by 0.03 eV on average (0.5%).", "notes": ["The lone interstitial: In HSE06's charge +1 it brings the new bond As51–H248.", "Bare: None of the other charges that were tried gave HSE06 a deep level in that range. This cell can't show a shallow level.", "With the passivant: In HSE06 these atoms have left their sites in the clean stack, by up to 1.6 Å: in charge −1, Ga94. The energies and levels of such a charge include that rearrangement.", "With the passivant: At a level outside the gap of In₀.₅Ga₀.₅As, one of the two charges would in time give its carrier to those bands. It stays at the defect here, since this thin cell's gap is wider or its own atoms hold it."], "conventions": "Edges, levels and orbitals count from each functional's own valence edge of In₀.₅Ga₀.₅As, where that layer comes nearest to the bare defect, though a lone interstitial inside that layer counts from the edge at its own place. A built-in field makes that edge vary with depth, which moves any energy that changes the charge. A binding energy is what it takes to remove the passivant, and a reaction energy is negative where passivation gives energy off. An energy at an edge or at mid-gap has the Fermi level there in In₀.₅Ga₀.₅As, and each defect in its lowest held charge. Atoms keep their numbers in the clean stack, added ones follow those, and z runs across the layers. Each near atom is at its periodic image nearest the defect, so a bond may cross the cell's edge. An IAO charge is an atom's charge in our DFT code's intrinsic atomic orbitals.", "band_edges_eV": {"HSE06": {"In₀.₅Ga₀.₅As": {"valence": 0.0, "conduction": 0.52}, "amorphous Al₂O₃": {"valence": -4.07, "conduction": 1.37}}, "HISS": {"In₀.₅Ga₀.₅As": {"valence": 0.0, "conduction": 0.84}, "amorphous Al₂O₃": {"valence": -4.67, "conduction": 1.84}}, "TASK": {"In₀.₅Ga₀.₅As": {"valence": 0.0, "conduction": 0.83}, "amorphous Al₂O₃": {"valence": -3.77, "conduction": 2.35}}, "r²SCAN": {"In₀.₅Ga₀.₅As": {"valence": 0.0, "conduction": 0.19}, "amorphous Al₂O₃": {"valence": -3.41, "conduction": 0.96}}, "G₀W₀ from HSE06, in the bulk crystal, on HSE06's scale, with no like correction to the defect's levels": {"known_error": "G₀W₀'s edges aren't shown to be better than the hybrids'. It has no vertex terms or vibrations, its gap of Si is 1.41 eV, or 26% over the 1.12 measured at room temperature, and a start from r²SCAN made seven crystals' gaps 6 to 15% narrower.", "In₀.₅Ga₀.₅As": {"valence": -0.53, "conduction": 0.14}}}, "binding_energy_eV": {"against a free H atom": {"with both in charge 0": {"HSE06": 2.53, "HISS": 2.76, "r²SCAN": 2.55}, "at the valence edge": {"HSE06": 3.28, "HISS": 3.6, "r²SCAN": 3.0}, "at mid-gap": {"HSE06": 3.02, "HISS": 3.18, "r²SCAN": 2.91}, "at the conduction edge": {"HSE06": 2.76, "HISS": 2.78, "r²SCAN": 2.81}}, "against interstitial H, as found at one place 9.1 Å into the In₀.₅Ga₀.₅As": {"at the valence edge, where HSE06 gives that the charge +1": {"HSE06": 1.63, "r²SCAN": 1.47}, "at mid-gap, where HSE06 gives that the charge +1": {"HSE06": 1.63, "r²SCAN": 1.47}, "at the conduction edge, where HSE06 gives that the charge +1": {"HSE06": 1.63, "r²SCAN": 1.47}}}, "reaction_energy_at_mid-gap_eV": {"exchanging atoms with H₂ molecules": {"HSE06": -0.75, "HISS": -0.92, "r²SCAN": -0.57}}, "effect on the gap of In₀.₅Ga₀.₅As": {"bare, it is neutral across the gap; with the passivant, it has the charge +1 across the gap, as a fixed charge or an ionised donor": ["HSE06", "r²SCAN"], "bare, it is neutral across the gap; with the passivant, it has a deep level in the gap": ["HISS", "TASK"]}, "lowest_held_charges_as_the_Fermi_level_rises_through_that_gap": {"bare": {"HSE06": ["0"], "HISS": ["0"], "TASK": ["0"], "r²SCAN": ["0"]}, "passivated": {"HSE06": ["+1"], "HISS": ["+1", "−1"], "TASK": ["+1", "0", "−1"], "r²SCAN": ["+1"]}}, "charge_transition_levels_eV": {"bare": "No deep level was found.", "passivated": {"+1/0, which are never the lowest together in HSE06": {"HSE06": 0.75, "HISS": 0.84, "TASK": 0.63, "r²SCAN": 0.45}, "+1/−1": {"HSE06": 0.66, "HISS": 0.83, "TASK": 0.68, "r²SCAN": 0.45}, "0/−1, which are never the lowest together in HSE06": {"HSE06": 0.57, "HISS": 0.82, "TASK": 0.73, "r²SCAN": 0.44}}}, "agreement_of_the_functionals": {"spread_of_the_binding_energy_at_mid-gap": "0.27 eV, or 9% of HSE06's binding energy", "all_give_the_reaction_with_the_elements_one_sign": true}, "bare_at_mid-gap_in_HSE06": [{"charge": "0", "net_spin_moment_mu_B": 0, "atoms": [{"atom": "N248", "bonds_angstrom": {"Ga94": 1.979, "Ga80": 2.041, "In77": 2.318, "In95": 2.384}, "bond_angles_degrees": [103.5, 105.8, 106.9, 110.9, 113.5, 115.2], "iao_charge": -0.79}], "new_bonds_angstrom": {"In77–N248": 2.32, "Ga80–N248": 2.04, "Ga94–N248": 1.98, "In95–N248": 2.38}, "largest_move_of_a_host_atom_angstrom": {"within 5 Å": 0.5, "beyond": 0.14}, "included_correction_for_periodic_images_eV": 0.0}], "passivated_in_HSE06": [{"charge": "+1", "net_spin_moment_mu_B": 0, "atoms": [{"atom": "N248", "bonds_angstrom": {"H249": 1.021, "Ga94": 1.999, "Ga80": 2.061, "In77": 2.357}, "bond_angles_degrees": [102.5, 102.6, 104.1, 111.6, 111.9, 121.5], "iao_charge": -0.79}, {"atom": "H249", "bonds_angstrom": {"N248": 1.021}, "iao_charge": 0.27}, {"atom": "Ga94", "bonds_angstrom": {"N248": 1.999, "As86": 2.478, "As101": 2.482}, "bond_angles_degrees": [102.4, 113.8, 120.6], "iao_charge": 0.41, "iao_charge_in_the_clean_stack": 0.15}, {"atom": "As102", "bonds_angstrom": {"Al162": 2.476, "Al114": 2.501, "In91": 2.629}, "bond_angles_degrees": [93.2, 98.5, 121.1], "iao_charge": -0.38, "iao_charge_in_the_clean_stack": -0.33}, {"atom": "Al184", "bonds_angstrom": {"O215": 1.725, "O187": 1.746, "O172": 1.785, "O221": 1.844}, "bond_angles_degrees": [87.8, 90.1, 96.4, 108.6, 129.0, 132.5], "iao_charge": 1.37, "iao_charge_in_the_clean_stack": 1.35}, {"atom": "O214", "bonds_angstrom": {"Al179": 1.8, "Al135": 1.841, "Al113": 1.914}, "bond_angles_degrees": [102.7, 114.9, 122.3], "iao_charge": -0.88, "iao_charge_in_the_clean_stack": -0.86}], "new_bonds_angstrom": {"In77–N248": 2.36, "Ga80–N248": 2.06, "Ga94–N248": 2.0, "N248–H249": 1.02}, "broken_bonds_angstrom": {"Ga94–As102": 3.01, "Al184–O214": 2.54}, "largest_move_of_a_host_atom_angstrom": {"within 5 Å": 0.73, "beyond": 0.19}, "included_correction_for_periodic_images_eV": 0.06, "near_atoms_angstrom": {"N248": [0.41, -0.32, -0.15], "H249": [-0.15, 0.3, 0.43], "Ga80": [1.43, 0.98, -1.38], "Ga94": [1.37, -1.47, 1.18], "In77": [-1.22, -1.54, -1.33], "In95": [-2.25, 1.62, 2.01], "As88": [2.72, 2.59, -0.02], "As71": [0.14, 2.64, -2.77], "As98": [-2.65, -0.81, 2.78], "As101": [0.11, -2.88, 2.78], "As70": [2.9, -0.29, -2.86], "As66": [-3.0, -0.19, -2.78], "As69": [0.2, -3.06, -2.89], "As86": [2.93, -3.1, 0.15], "As82": [-2.97, -3.11, -0.11], "As84": [-3.28, 2.8, -0.01], "As102": [2.76, 0.1, 3.35], "As103": [-0.68, 3.6, 2.64], "In79": [-1.4, 4.19, -1.3], "In91": [4.32, 1.37, 1.65], "Al114": [1.46, 1.33, 5.09], "Al135": [-4.17, -0.45, 4.55], "Al162": [4.49, -0.63, 4.96], "Al179": [-2.72, -2.47, 5.94], "O214": [-4.41, -1.94, 5.61], "O172": [-2.82, -1.72, 7.62], "Al113": [-5.62, -3.35, 5.14], "O215": [-5.19, 0.38, 7.62], "Al184": [-4.46, -1.13, 8.01], "O187": [-5.94, -1.95, 8.45], "O221": [-3.95, -1.09, 9.78]}}, {"charge": "0", "net_spin_moment_mu_B": 1, "atoms": [{"atom": "N248", "bonds_angstrom": {"H249": 1.032, "Ga80": 2.005, "In77": 2.238, "In95": 2.305}, "bond_angles_degrees": [99.0, 100.0, 101.4, 110.9, 115.6, 124.4], "iao_charge": -0.81}, {"atom": "H249", "bonds_angstrom": {"N248": 1.032}, "iao_charge": 0.25}, {"atom": "Ga94", "bonds_angstrom": {"As101": 2.489, "As86": 2.519, "As102": 2.667}, "bond_angles_degrees": [102.6, 112.5, 122.2], "iao_charge": 0.05, "iao_charge_in_the_clean_stack": 0.15}, {"atom": "Al184", "bonds_angstrom": {"O215": 1.723, "O187": 1.746, "O172": 1.779, "O221": 1.845}, "bond_angles_degrees": [88.6, 89.6, 96.3, 108.0, 129.5, 132.0], "iao_charge": 1.37, "iao_charge_in_the_clean_stack": 1.35}, {"atom": "O214", "bonds_angstrom": {"Al179": 1.789, "Al135": 1.869, "Al113": 1.921}, "bond_angles_degrees": [102.9, 114.8, 123.7], "iao_charge": -0.89, "iao_charge_in_the_clean_stack": -0.86}], "new_bonds_angstrom": {"In77–N248": 2.24, "Ga80–N248": 2.01, "In95–N248": 2.3, "N248–H249": 1.03}, "broken_bonds_angstrom": {"Al184–O214": 2.59}, "largest_move_of_a_host_atom_angstrom": {"within 5 Å": 0.44, "beyond": 0.24}, "hirshfeld_spins": {"Ga94": 0.37, "As86": 0.1, "As102": 0.09, "As101": 0.07}, "hyperfine_couplings_MHz": [{"atom": "Ga94", "isotope": "Ga-69", "isotropic": 2094.3, "principal_values": [2011.4, 2014.0, 2257.5]}, {"atom": "As102", "isotope": "As-75", "isotropic": 313.9, "principal_values": [293.2, 297.4, 351.2]}, {"atom": "As86", "isotope": "As-75", "isotropic": 135.7, "principal_values": [98.7, 103.4, 204.9]}, {"atom": "As101", "isotope": "As-75", "isotropic": 127.2, "principal_values": [103.4, 105.6, 172.5]}], "localised_orbitals": [{"eV": 0.0, "spin": "up", "filling": 1.0, "share_on_the_near_atoms": 0.69, "largest_shares": {"Ga94": 0.26, "H249": 0.12, "As86": 0.11, "As102": 0.07}}], "included_correction_for_periodic_images_eV": 0.0}, {"charge": "−1", "net_spin_moment_mu_B": 0, "atoms": [{"atom": "N248", "bonds_angstrom": {"H249": 1.025, "Ga80": 2.0, "Ga94": 2.058, "In77": 2.242}, "bond_angles_degrees": [91.1, 96.0, 97.0, 113.7, 121.7, 122.5], "iao_charge": -0.81}, {"atom": "H249", "bonds_angstrom": {"N248": 1.025}, "iao_charge": 0.28}, {"atom": "As86", "bonds_angstrom": {"Ga78": 2.441, "In73": 2.577, "In89": 2.644}, "bond_angles_degrees": [100.3, 101.6, 107.2], "iao_charge": -0.31, "iao_charge_in_the_clean_stack": -0.17}, {"atom": "Ga94", "bonds_angstrom": {"N248": 2.058, "As101": 2.553, "In95": 2.663}, "bond_angles_degrees": [94.1, 114.6, 122.6], "iao_charge": 0.29, "iao_charge_in_the_clean_stack": 0.15}, {"atom": "As102", "bonds_angstrom": {"Al162": 2.437, "Al114": 2.445, "In91": 2.645}, "bond_angles_degrees": [94.1, 97.9, 125.4], "iao_charge": -0.41, "iao_charge_in_the_clean_stack": -0.33}], "new_bonds_angstrom": {"In77–N248": 2.24, "Ga80–N248": 2.0, "Ga94–In95": 2.66, "Ga94–N248": 2.06, "N248–H249": 1.02}, "broken_bonds_angstrom": {"As86–Ga94": 3.99, "Ga94–As102": 3.07}, "largest_move_of_a_host_atom_angstrom": {"within 5 Å": 1.55, "beyond": 0.26}, "included_correction_for_periodic_images_eV": -0.01}], "hydrogen's_vibrations_in_r²SCAN": {"charge": "+1", "stretches_with_only_that_bond's_atoms_moving_per_cm": [{"bond": "N248–H249", "length_angstrom": 1.025, "with_H": {"harmonic": 3376, "anharmonic_fundamental": 3216}, "with_D": {"harmonic": 2466, "anharmonic_fundamental": 2381}}], "harmonic_modes_of_its_H_with_all_other_atoms_held_per_cm": [778, 913, 3264], "their_zero_point_energy_eV": {"H": 0.307, "D": 0.217}}, "higher_forms_with_the_passivant": {"charge +1": {"HSE06": [{"eV_higher": 0.17, "net_spin_moment_mu_B": 0, "new_bonds_angstrom": {"In77–N248": 2.3, "Ga94–N248": 1.98, "In95–N248": 2.33, "N248–H249": 1.02}}], "r²SCAN": [{"eV_higher": 0.12, "net_spin_moment_mu_B": 0, "new_bonds_angstrom": {"In77–N248": 2.31, "Ga94–N248": 1.99, "In95–N248": 2.33, "N248–H249": 1.03}}, {"eV_higher": 0.33, "net_spin_moment_mu_B": 0, "new_bonds_angstrom": {"Ga80–N248": 2.06, "Ga94–N248": 2.03, "In95–N248": 2.43, "N248–H249": 1.03}, "broken_bonds_angstrom": {"Al184–O214": 2.53}}, {"eV_higher": 1.28, "net_spin_moment_mu_B": 0, "new_bonds_angstrom": {"In77–N248": 2.36, "Ga80–N248": 2.06, "Ga94–N248": 1.97, "In95–N248": 2.25, "As103–H249": 1.54}, "broken_bonds_angstrom": {"Ga94–As102": 3.22, "In95–As103": 3.61, "Al184–O214": 2.66}}, {"eV_higher": 1.45, "net_spin_moment_mu_B": 0, "new_bonds_angstrom": {"In77–N248": 2.33, "Ga80–N248": 2.03, "As88–H249": 1.55, "Ga94–N248": 1.99, "In95–N248": 2.38, "Ga96–H249": 1.9}, "broken_bonds_angstrom": {"As88–Ga96": 3.36, "Al184–O214": 2.57}}]}, "charge 0": {"HSE06": [{"eV_higher": 0.08, "net_spin_moment_mu_B": 1, "new_bonds_angstrom": {"In77–N248": 2.33, "Ga80–N248": 2.04, "Ga94–N248": 1.99, "N248–H249": 1.03}}], "r²SCAN": [{"eV_higher": 0.13, "net_spin_moment_mu_B": 1, "new_bonds_angstrom": {"In77–N248": 2.33, "Ga80–N248": 2.04, "Ga94–N248": 2.0, "N248–H249": 1.04}}, {"eV_higher": 0.17, "net_spin_moment_mu_B": 1, "new_bonds_angstrom": {"In77–N248": 2.26, "Ga80–N248": 2.02, "Ga94–N248": 2.08, "N248–H249": 1.03}, "broken_bonds_angstrom": {"Ga94–As102": 3.12, "Al184–O214": 2.52}}, {"eV_higher": 0.26, "net_spin_moment_mu_B": 1, "new_bonds_angstrom": {"In77–N248": 2.3, "Ga94–N248": 1.97, "In95–N248": 2.3, "N248–H249": 1.03}}, {"eV_higher": 1.02, "net_spin_moment_mu_B": 1, "new_bonds_angstrom": {"In77–N248": 2.27, "Ga80–N248": 2.02, "Ga94–N248": 1.99, "Ga94–H249": 1.72, "In95–N248": 2.37, "As102–H249": 1.91}, "broken_bonds_angstrom": {"Ga94–As102": 3.62, "Al155–O164": 2.79, "Al184–O214": 2.69}}]}, "charge −1": {"HSE06": [{"eV_higher": 0.09, "net_spin_moment_mu_B": 0, "new_bonds_angstrom": {"In77–N248": 2.22, "Ga80–N248": 1.99, "In95–N248": 2.3, "N248–H249": 1.03}, "broken_bonds_angstrom": {"Al155–O164": 2.85, "Al184–O214": 2.68}}], "r²SCAN": [{"eV_higher": 0.26, "net_spin_moment_mu_B": 0, "new_bonds_angstrom": {"In77–N248": 2.32, "Ga80–N248": 2.02, "Ga94–N248": 1.99, "N248–H249": 1.04}}, {"eV_higher": 0.4, "net_spin_moment_mu_B": 0, "new_bonds_angstrom": {"In77–N248": 2.23, "Ga80–N248": 2.02, "Ga94–N248": 2.02, "Ga94–H249": 1.56, "In95–N248": 2.35, "Al189–O198": 2.2}, "broken_bonds_angstrom": {"Ga94–As102": 3.56, "Al155–O164": 2.85, "Al184–O214": 2.67}}, {"eV_higher": 1.01, "net_spin_moment_mu_B": 0, "new_bonds_angstrom": {"In77–N248": 2.15, "Ga80–N248": 1.91, "Ga94–N248": 1.85, "In95–H249": 1.74}, "broken_bonds_angstrom": {"Ga94–As102": 3.48}}]}}, "run_times": ["r²SCAN relaxation in our DFT code, 24 runs (247 to 248 atoms): 112 to 708 s each on 16 vCPUs (AMD EPYC).", "search of the defect's forms with the learned potential PET-MAD, 6 runs (247 to 248 atoms): 142 to 536 s each on 16 vCPUs (AMD EPYC, Intel Xeon).", "r²SCAN single point with a search for lower states in our DFT code, 4 runs (247 to 248 atoms): 107 to 153 s each on 32 vCPUs (AMD EPYC).", "r²SCAN rough single points on the proposed forms in our DFT code, 18 runs (247 to 248 atoms): 80 to 316 s each on 16 vCPUs (AMD EPYC, AMD EPYC 9755, Intel Xeon, Intel Xeon 6975P-C).", "r²SCAN relaxation in our DFT code, 38 runs (247 to 248 atoms): 14 to 44 s each on one H100.", "relaxations with a learned potential, and not DFT, 14 runs (247 to 248 atoms): 4 to 15 s each on one shared H100.", "r²SCAN single point with a search for lower states in our DFT code, 5 runs (247 to 248 atoms): 15 to 19 s each on one H100.", "HSE06 relaxation in our DFT code, 5 runs (247 to 248 atoms): 231 to 503 s each on 32 vCPUs (AMD EPYC).", "HSE06 single point with a search for lower states in our DFT code, 4 runs (247 to 248 atoms): 51 to 55 s each on one H200.", "HSE06 relaxation in our DFT code, 9 runs (247 to 248 atoms): 22 to 62 s each on one H100.", "HSE06 single point with a search for lower states in our DFT code, 4 runs (247 to 248 atoms): 54 to 72 s each on one H100.", "HISS single point with a search for lower states in our DFT code, 4 runs (247 to 248 atoms): 71 to 93 s each on one H100.", "HISS single point with a search for lower states in our DFT code (247 atoms): 81 s on one H200.", "TASK single point with a search for lower states in our DFT code, 4 runs (247 to 248 atoms): 16 to 20 s each on one H100.", "TASK single point with a search for lower states in our DFT code (247 atoms): 102 s on 32 vCPUs (AMD EPYC).", "r²SCAN displacements of hydrogen in our DFT code (248 atoms): 1,009 s on 16 vCPUs (AMD EPYC 9755)."]}